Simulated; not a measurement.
{"formula": "KBa2MnCl8", "space_group": "P-1", "property": "Bader charges", "method": {"name": "r²SCAN+U+rVV10 (U = 1.7 eV on Mn), with Bader's analysis of the density", "program": "our DFT code", "known_error": "In our tests on over 100 crystals, our DFT code's and VASP's mean charges of an element differed by 0.01 e in the median, and by about 0.3 e at most, in perchlorates, where our DFT code's match a calculation with all the electrons."}, "notes": ["Sites are numbered by element in the order of the structure's list, and are given only where an element's atoms differ by 0.05 e or more.", "A Bader charge is not an oxidation state: in a salt it's usually smaller, and in an alloy it also counts how the atoms share the space.", "Our own script averages the atoms' charges, and gives any maximum of the density on a bond between two like atoms of a non-metal or metalloid to those atoms.", "The remaining notes are on the crystal's structure and ground state.", "In our tests on five chlorides and bromides, the gap in r²SCAN with a U was up to 1.5 eV too narrow.", "r²SCAN+U+rVV10 can choose the wrong magnetic order, or give one to a crystal that really has none."], "caution": "The crystal's structure or ground state is in some doubt; see the notes after the results.", "structure": {"cell": {"a": 5.847, "b": 6.837, "c": 8.695, "alpha": 89.17, "beta": 74.16, "gamma": 85.49}, "sites": [["K", "1a", 0, 0, 0], ["Ba", "2i", 0.326, 0.4822, 0.2866], ["Mn", "1b", 0, 0, 0.5], ["Cl", "2i", 0.1657, 0.2313, 0.6155], ["Cl", "2i", 0.2068, 0.7116, 0.6295], ["Cl", "2i", 0.276, 0.3618, 0.9702], ["Cl", "2i", 0.317, -0.0105, 0.272]], "relaxed_in": "r²SCAN+U+rVV10 (U = 1.7 eV on Mn)", "starting_structure": "a calculated one from the Alexandria database"}, "values": {"mean_charges_e": {"K": 0.89, "Ba": 1.62, "Mn": 1.59, "Cl": -0.71}, "charges_of_unlike_sites_e": {"Cl1": -0.64, "Cl2": -0.78, "Cl3": -0.79, "Cl4": -0.65}, "mean_basin_volumes_Å3": {"K": 23.1, "Ba": 26.4, "Mn": 9.5, "Cl": 30.5}}, "ground_state": {"method": "r²SCAN+U+rVV10", "program": "our DFT code", "energy_above_hull_meV_per_atom": 66, "magnetic_order": "ferromagnetic", "kind_of_order_is_decided_in_this_method": false}, "notes_on_the_results": {"notes": ["The remaining notes are on the crystal's structure and ground state.", "The magnetic order is undecided, since the lowest states are too close to rank with confidence.", "The gap depends on the order: in r²SCAN+U+rVV10 and on the same k-points, another state, with opposed spins and no net moment, has a gap that is 0.06 eV wider."]}, "run_times": {"this_property": ["Our DFT code, r²SCAN+U+rVV10 single point with Bader charges (12 atoms, 144 k-points, spin-polarised): 67 s on 16 vCPUs (Intel Xeon)."]}}